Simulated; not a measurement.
{"formula": "FeNiIr2", "space_group": "I-4m2", "property": "Mössbauer parameters", "of": {"nucleus": "193Ir"}, "method": {"name": "r²SCAN", "program": "dft", "known_error": "These runs use the DFT code's usual PAW data, as the ground state did."}, "notes": ["The hyperfine field rests on the calculated magnetic order, leaves out its orbital and dipolar parts, which can be as large, and isn't given as a value. It has hardly been tested at this nucleus, and may be several times off.", "Spin–orbit coupling is left out, which can move the gradients at and beside Ir. In our tests it moved some heavy elements' by next to nothing, and Bi's in Bi₂Se₃ by over half.", "The gradients are those of the magnetic state, whose order, uneven filling of the orbitals or slight distortion can give a site a gradient or an asymmetry that the structure's symmetry forbids.", "The remaining notes are on the crystal's structure and ground state.", "r²SCAN puts the magnetic metals Cr, Fe and Co too low in energy beside many of their compounds, so one that has been made can seem unstable, most of all where that element is among its competing phases.", "r²SCAN can give a metal moments that are too large, or that the real one lacks, and can choose the wrong order."], "values": {"sites": {"Ir1": {"isomer_shift_mm_per_s": 0.64, "quadrupole_splitting_mm_per_s": -0.78, "Vzz_1e21_V_per_m2": -5.04, "asymmetry": 0, "Vzz_axis": "along c", "contact_hyperfine_field_T": null}, "Ir2": {"isomer_shift_mm_per_s": 0.58, "quadrupole_splitting_mm_per_s": -0.9, "Vzz_1e21_V_per_m2": -5.85, "asymmetry": 0, "Vzz_axis": "along c", "contact_hyperfine_field_T": null}}, "mean_isomer_shift_mm_per_s": 0.61}, "structure": {"cell": {"a": 3.7, "c": 7.529}, "sites": [["Fe", "2a", 0, 0, 0], ["Ni", "2c", 0, 0.5, 0.25], ["Ir", "2b", 0, 0, 0.5], ["Ir", "2d", 0, 0.5, 0.75]], "relaxed_in": "r²SCAN", "starting_structure": "a calculated one from the Alexandria database"}, "ground_state": {"method": "r²SCAN", "program": "dft", "energy_above_hull_meV_per_atom": 52, "magnetic_order": "ferromagnetic"}, "notes_on_the_results": {"notes": ["The parameters are for atoms at rest. Velocities are for the γ ray of 73 keV. The splitting has the sign of eQVzz, for the ground level's tabulated quadrupole moment Q of +751 mb (Stone, IAEA, INDC(NDS)-0833, 2021). A site's number counts its element's sites in the structure's order.", "At Ir1 the calculation gives a contact hyperfine field of −76.8 T, counted as positive along the crystal's net spin moment.", "At Ir2 the calculation gives a contact hyperfine field of −80.0 T, counted as positive along the crystal's net spin moment.", "By Löwdin's projections in the DFT code, Ir1's d orbitals hold 8.00 electrons, and dxy + dx²−y² − (dxz + dyz)/2 − dz² is +0.08, with z along the axis of Vzz; Ir2's d orbitals hold 8.01 electrons, and dxy + dx²−y² − (dxz + dyz)/2 − dz² is +0.07, with z along the axis of Vzz. These counts move charge from anions to cations, so they compare only between sites with like neighbours, and to about 0.03 electron. A positive imbalance makes Vzz more positive, but uneven p orbitals, which aren't counted, often outweigh it.", "The isomer shift is against Ir metal, from the density at the nucleus by a straight line that is fitted to the measured shifts of 7 sites. So few sites make the known error itself unsure, and five of them are complex ions, which we calculated in salts of our own choice."]}, "run_times": {"this_property": ["r²SCAN single point with electric field gradients (4 atoms, 21,296 k-points, spin-polarised): 56 s on 16 vCPUs (Intel Xeon).", "r²SCAN single point with electric field gradients on a coarser k-mesh as a check (4 atoms, 7,776 k-points, spin-polarised): 2.2 min on 4 vCPUs (Intel Xeon).", "r²SCAN single point (4 atoms, 4,800 k-points, spin-polarised): 73 s on 4 vCPUs (AMD EPYC).", "Together these used 29 vCPU-minutes."]}}